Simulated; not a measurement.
{"formula": "Rb2Pd3Se4", "space_group": "Fddd", "property": "band gap", "method": {"name": "HSE06, without phonons or spin–orbit coupling, but for the values that name the coupling", "program": "dft", "known_error": "In our tests on nine compounds of Pd, Pt or Ir without moments, none an oxide, fluoride or chloride, HSE06 missed the measured gap by 0.3 eV on average, either way."}, "notes": ["HSE06's band edges were sought on its k-mesh, at points where the ground state's bands lie at or near their edges, and where its own levels pointed to a narrower gap. So a place that symmetry doesn't fix is usually taken from those bands, and is only rough.", "Coordinates of k are in the reciprocal axes of the conventional cell."], "values": {"band_gap_eV": 1.62, "gap_type": "indirect", "valence_top_at": "near k = (0.67, 0, 0)", "conduction_bottom_at": "near k = (0.25, 0.62, 0)", "least_direct_gap_eV": 1.8, "least_direct_gap_at": "near k = (0.27, 0.73, 0)", "band_gap_with_spin_orbit_eV": 1.61}, "structure": {"origin_choice": 2, "cell": {"a": 6.36, "b": 11.051, "c": 26.861}, "sites": [["Rb", "16g", 0.125, 0.125, 0.5502], ["Pd", "8a", 0.125, 0.125, 0.125], ["Pd", "16g", 0.125, 0.125, 0.3746], ["Se", "32h", 0.1217, 0.2914, 0.0637]], "relaxed_in": "r²SCAN+rVV10", "starting_structure": "a calculated one from the Materials Project"}, "ground_state": {"method": "r²SCAN+rVV10", "program": "dft", "energy_above_hull_meV_per_atom": 0, "band_gap_eV": 1.04, "magnetic_order": "none"}, "notes_on_the_results": {"notes": ["The gap with spin–orbit coupling is HSE06's, less the 0.01 eV that the coupling takes from the gap in r²SCAN on this structure."]}, "run_times": {"this_property": ["HSE06 single point with band energies (18 atoms, 50 k-points, bands at 7 k-points): 70 s on 32 vCPUs (AMD EPYC).", "r²SCAN single point, 2 runs (18 atoms): 17 s (20 k-points) and 32 s (96 k-points) on 4 vCPUs (AMD EPYC).", "r²SCAN single point with band energies, 3 runs (18 atoms, 20 k-points): from 12 s (bands at 34 k-points) to 15 s (bands at 43 k-points) on 16 vCPUs (AMD EPYC), summing to 40 s.", "r²SCAN+SOC single point with band energies (18 atoms, 20 k-points, with a search for the band edges over many further k-points): 38 s on 16 vCPUs (AMD EPYC).", "Together these used 61 vCPU-minutes.", "Of these, the runs added for a study of the band edges with spin–orbit coupling (methods run: r²SCAN, r²SCAN+SOC) used 24 vCPU-minutes.", "A calculation may also rest on runs that weren't added for it."]}}